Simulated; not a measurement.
{"formula": "Ag2Ga2TeSe3", "space_group": "C2", "property": "point defect", "of": {"defect": "N on Te's site"}, "method": {"name": "r²SCAN+rVV10 supercell at one k-point, searched from several starting structures in PBEsol, corrected for its size, and set against HSE06's band edges", "program": "VASP 6.6.1, with our DFT code for the band edges and the permittivity, and pydefect 0.10.1 for the correction", "known_error": "Twenty-four acceptors' levels were 0.26 eV from measured ones on average, and mostly too deep; formation energies were 0.5 eV off for Schottky and Frenkel pairs, nearly all in halides, and a like calculation of neutral oxygen vacancies was 0.8 eV off."}, "notes": ["Charges from +1 to −1 were calculated, in a supercell of 48 atoms whose images lie 11.1 Å apart. There, at one mean-value k-point, away from Γ, VASP relaxed six defect structures with PBEsol, and then, with r²SCAN+rVV10, the best at each charge that the defect held. A relaxation stops, often at its first step in the second functional, once it is predicted to gain under 4 meV more in the first or 8 meV in the second, and that gain is counted. One that runs out of steps may have up to 50 meV left. The size correction (after Kumagai and Oba) uses a static permittivity of 10.8 to 11.1 by axis.", "N₂ is taken as no richer than at 1000 K and 1 bar, and all else is at 0 K.", "Only the nearest neighbours are listed, so longer bonds may be left out.", "The remaining notes are on the crystal's structure and ground state.", "r²SCAN+rVV10 puts Cu's and Ag's filled d levels too high, so such a compound's gap is typically 0.6 to 1.1 eV too narrow, and can close."], "structure": {"cell": {"a": 12.629, "b": 6.01, "c": 6.144, "beta": 117.71}, "sites": [["Ag", "4c", 0.1343, 0, 0.8754], ["Ga", "4c", 0.1276, 0.4748, 0.3867], ["Te", "2a", 0, 0.7146, 0], ["Se", "2b", 0, 0.2561, 0.5], ["Se", "4c", 0.251, 0.2306, 0.286]], "relaxed_in": "r²SCAN+rVV10", "starting_structure": "a calculated one from the Materials Project"}, "values": {"host_band_gap_eV": 1.37, "stable_charges": [0, -1], "transition_levels": [{"charges": "0/-1", "above_valence_band_eV": 0.04, "below_conduction_band_eV": 1.33, "kind": "shallow acceptor"}], "formation_energy_with_fermi_level_at_valence_band_top_eV": {"0": 3.12, "-1": 3.16}, "formation_energy_with_fermi_level_in_mid_gap_eV": 2.47, "growth_for_these_energies": {"favours_the_defect": "most", "chemical_potentials_from_elements_at_0_K_eV": {"N": -1.03, "Te": -0.24}, "in_equilibrium_with": ["the phases into which the crystal would decompose, in its place", "elemental Ag", "N₂ gas at 1000 K and 1 bar", "solid Ga₂Se₃ from the Materials Project"]}}, "ground_state": {"method": "r²SCAN+rVV10", "program": "our DFT code", "energy_above_hull_meV_per_atom": 12, "magnetic_order": "none"}, "notes_on_the_results": {"notes": ["Aligned by the mean electrostatic potential, HSE06's valence-band top lies 0.32 eV below r²SCAN+rVV10's, and its conduction-band bottom 0.25 eV above r²SCAN+rVV10's, whose gap is 0.79 eV with the supercell's settings. These values leave out spin–orbit coupling, which narrows the ground state's gap by 0.07 eV. Unless it is said below, a deep level stays put while those edges move, so its depth changes by that edge's shift.", "The level (0/−1) is shallow: no deeper state of its hole was found by a search that began in PBEsol, and a hydrogen-like model with a calculated band mass of 0.33 free-electron masses binds it by roughly 0.037 eV.", "At a charge of −1, it has 2 Ga at 1.89 Å and 2 Ag at 2.26 Å, where Te had 2 Ga at 2.60 Å and 2 Ag at 2.76 Å, and lies 0.4 Å off the site, and 2 Ag atoms have moved 0.8 Å towards the defect's site.", "These energies put the crystal 12 meV per atom above its competing phases of other formulas, which is within the functional's error, so it is taken as level with them, which narrows the chemical potentials' range or fixes them."]}, "run_times": {"this_property": ["Our DFT code, r²SCAN single point, 2 runs (8 atoms): 11 s (48 k-points) and 19 s (200 k-points) on 4 vCPUs.", "Our DFT code, r²SCAN single point with band energies, 3 runs (8 atoms): from 8 s (120 k-points, bands at 5 k-points) to 81 s (120 k-points, bands at 194 k-points) on 4 vCPUs, summing to 1.7 min.", "Our DFT code, HSE06 single point with band energies (8 atoms, 75 k-points, bands at 2 k-points): 1.7 min on 16 vCPUs (AMD EPYC).", "Our DFT code, r²SCAN DFPT Γ-point phonons, permittivity and Born charges with their ground state (8 atoms, 120 k-points, 7×7×7 k-mesh for the density and further k-points of its own for the field's response): 2.9 min on 16 vCPUs (AMD EPYC).", "pydefect, finite-size charge corrections, 5 runs: 2 s each on 4 vCPUs, summing to 10 s.", "Its runs, timed or not, include those on the perfect crystal, and any on an element, but not those behind its hull of competing phases."]}}